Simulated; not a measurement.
{"formula": "C18H6Br2Cl6N", "space_group": "P-1", "property": "electric field gradients and quadrupole couplings", "method": {"name": "r²SCAN+rVV10", "program": "dft", "known_error": "In our tests on 74 crystals, none a known magnet or with a U, 83 quadrupole couplings lay typically 10% from the measured ones, but small ones can be far off, and in four salts with nearly degenerate d orbitals Fe's Mössbauer splittings were mostly 1.6 to 3 times too large."}, "notes": ["The gradients are for atoms at rest. Vzz is the tensor's principal value of largest size. A coupling is the size of eQVzz/h, for the isotope's tabulated quadrupole moment Q (Stone, IAEA, INDC(NDS)-0833, 2021). A site's number counts its element's sites in the structure's order.", "The gradients are those of the magnetic state, whose order, uneven filling of the orbitals or slight distortion can give a site a gradient or an asymmetry that the structure's symmetry forbids. Where it makes a site's atoms differ, the largest is given. An NQR line leaves out the hyperfine field of that order, which would split it.", "Our tests had no ²H, and no ¹⁴N in a molecule. Where water or a CH₃, NH₃ or NH₄ group turns, a measured coupling is an average, and can be far smaller.", "The remaining notes are on the crystal's structure and ground state.", "r²SCAN+rVV10 can choose the wrong magnetic order, or give one to a crystal that really has none."], "caution": "The crystal's structure or ground state is in some doubt; see the notes after the results.", "values": {"sites": {"C1": {"Vzz_1e21_V_per_m2": 2.49, "asymmetry": 0.66}, "C2": {"Vzz_1e21_V_per_m2": -3.0, "asymmetry": 0.66}, "C3": {"Vzz_1e21_V_per_m2": -3.22, "asymmetry": 0.71}, "C4": {"Vzz_1e21_V_per_m2": -3.16, "asymmetry": 0.79}, "C5": {"Vzz_1e21_V_per_m2": 2.26, "asymmetry": 0.45}, "C6": {"Vzz_1e21_V_per_m2": 1.96, "asymmetry": 0.02}, "C7": {"Vzz_1e21_V_per_m2": 2.05, "asymmetry": 0.33}, "C8": {"Vzz_1e21_V_per_m2": 2.43, "asymmetry": 0.65}, "C9": {"Vzz_1e21_V_per_m2": 0.66, "asymmetry": 0.32}, "C10": {"Vzz_1e21_V_per_m2": 1.12, "asymmetry": 0.06}, "C11": {"Vzz_1e21_V_per_m2": -3.47, "asymmetry": 0.52}, "C12": {"Vzz_1e21_V_per_m2": 1.06, "asymmetry": 0.22}, "C13": {"Vzz_1e21_V_per_m2": -3.05, "asymmetry": 0.71}, "C14": {"Vzz_1e21_V_per_m2": -3.14, "asymmetry": 0.79}, "C15": {"Vzz_1e21_V_per_m2": 1.97, "asymmetry": 0.2}, "C16": {"Vzz_1e21_V_per_m2": -3.49, "asymmetry": 0.55}, "C17": {"Vzz_1e21_V_per_m2": -3.11, "asymmetry": 0.63}, "C18": {"Vzz_1e21_V_per_m2": 1.93, "asymmetry": 0.23}, "H1": {"Vzz_1e21_V_per_m2": 2.87, "asymmetry": 0.07, "isotope": "2H", "quadrupole_coupling_size_MHz": 0.198, "highest_NQR_line_MHz": 0.153}, "H2": {"Vzz_1e21_V_per_m2": 2.69, "asymmetry": 0.06, "isotope": "2H", "quadrupole_coupling_size_MHz": 0.186, "highest_NQR_line_MHz": 0.142}, "H3": {"Vzz_1e21_V_per_m2": 2.81, "asymmetry": 0.08, "isotope": "2H", "quadrupole_coupling_size_MHz": 0.194, "highest_NQR_line_MHz": 0.15}, "H4": {"Vzz_1e21_V_per_m2": 2.77, "asymmetry": 0.09, "isotope": "2H", "quadrupole_coupling_size_MHz": 0.191, "highest_NQR_line_MHz": 0.148}, "H5": {"Vzz_1e21_V_per_m2": 2.93, "asymmetry": 0.08, "isotope": "2H", "quadrupole_coupling_size_MHz": 0.202, "highest_NQR_line_MHz": 0.156}, "H6": {"Vzz_1e21_V_per_m2": 2.86, "asymmetry": 0.08, "isotope": "2H", "quadrupole_coupling_size_MHz": 0.198, "highest_NQR_line_MHz": 0.152}, "N": {"Vzz_1e21_V_per_m2": -9.43, "asymmetry": 0.31, "isotope": "14N", "quadrupole_coupling_size_MHz": 4.66, "highest_NQR_line_MHz": 3.86}, "Br1": {"Vzz_1e21_V_per_m2": 77.9, "asymmetry": 0.13, "isotope": "79Br", "quadrupole_coupling_size_MHz": 581, "highest_NQR_line_MHz": 292}, "Br2": {"Vzz_1e21_V_per_m2": 78.1, "asymmetry": 0.13, "isotope": "79Br", "quadrupole_coupling_size_MHz": 583, "highest_NQR_line_MHz": 292}, "Cl1": {"Vzz_1e21_V_per_m2": 36.0, "asymmetry": 0.17, "Vzz_axis": "towards a neighbouring C", "isotope": "35Cl", "quadrupole_coupling_size_MHz": 71.1, "highest_NQR_line_MHz": 35.7}, "Cl2": {"Vzz_1e21_V_per_m2": 36.2, "asymmetry": 0.14, "Vzz_axis": "towards a neighbouring C", "isotope": "35Cl", "quadrupole_coupling_size_MHz": 71.4, "highest_NQR_line_MHz": 35.8}, "Cl3": {"Vzz_1e21_V_per_m2": 35.9, "asymmetry": 0.17, "Vzz_axis": "towards a neighbouring C", "isotope": "35Cl", "quadrupole_coupling_size_MHz": 70.8, "highest_NQR_line_MHz": 35.6}, "Cl4": {"Vzz_1e21_V_per_m2": 35.4, "asymmetry": 0.14, "Vzz_axis": "towards a neighbouring C", "isotope": "35Cl", "quadrupole_coupling_size_MHz": 70.0, "highest_NQR_line_MHz": 35.1}, "Cl5": {"Vzz_1e21_V_per_m2": 35.8, "asymmetry": 0.15, "Vzz_axis": "towards a neighbouring C", "isotope": "35Cl", "quadrupole_coupling_size_MHz": 70.7, "highest_NQR_line_MHz": 35.5}, "Cl6": {"Vzz_1e21_V_per_m2": 36.3, "asymmetry": 0.14, "Vzz_axis": "towards a neighbouring C", "isotope": "35Cl", "quadrupole_coupling_size_MHz": 71.8, "highest_NQR_line_MHz": 36.0}}}, "structure": {"cell": {"a": 7.366, "b": 10.665, "c": 12.604, "alpha": 81.5, "beta": 87.44, "gamma": 86.31}, "sites": [["C", "2i", 0.0228, 0.3981, 0.3463], ["C", "2i", 0.0257, 0.4736, 0.6803], ["C", "2i", 0.1396, 0.2911, 0.9765], ["C", "2i", 0.162, 0.0807, 0.7363], ["C", "2i", 0.1605, 0.9931, 0.6658], ["C", "2i", 0.1772, 0.431, 0.7432], ["C", "2i", 0.1744, 0.2578, 0.0843], ["C", "2i", 0.2188, 0.6565, 0.7402], ["C", "2i", 0.2248, 0.2969, 0.7805], ["C", "2i", 0.2322, 0.2024, 0.7084], ["C", "2i", 0.235, 0.0238, 0.5629], ["C", "2i", 0.2624, 0.2602, 0.8943], ["C", "2i", 0.2751, 0.5303, 0.7706], ["C", "2i", 0.308, 0.2257, 0.6027], ["C", "2i", 0.3101, 0.1397, 0.5306], ["C", "2i", 0.3367, 0.1905, 0.1123], ["C", "2i", 0.4249, 0.1922, 0.9283], ["C", "2i", 0.4641, 0.1572, 0.0355], ["H", "2i", 0.0751, 0.2801, 0.1454], ["H", "2i", 0.0965, 0.9038, 0.6882], ["H", "2i", 0.1429, 0.3684, 0.3924], ["H", "2i", 0.2969, 0.7309, 0.7626], ["H", "2i", 0.3725, 0.1627, 0.4516], ["H", "2i", 0.4082, 0.8936, 0.9421], ["N", "2i", 0.071, 0.6922, 0.6839], ["Br", "2i", 0.1313, 0.6386, 0.3665], ["Br", "2i", 0.4976, 0.5019, 0.8424], ["Cl", "2i", 0.0562, 0.036, 0.8608], ["Cl", "2i", 0.074, 0.6388, 0.0543], ["Cl", "2i", 0.232, 0.9162, 0.4735], ["Cl", "2i", 0.378, 0.1443, 0.2465], ["Cl", "2i", 0.4167, 0.3639, 0.5585], ["Cl", "2i", 0.4091, 0.8439, 0.1651]], "relaxed_in": "r²SCAN+rVV10", "starting_structure": "a measured one from the Crystallography Open Database"}, "ground_state": {"method": "r²SCAN+rVV10", "program": "dft", "energy_above_hull_meV_per_atom": 283, "magnetic_order": "antiferromagnetic", "kind_of_order_is_decided_in_this_method": false}, "notes_on_the_results": {"notes": ["By Löwdin's projections, Cl1's p orbital along the axis of Vzz holds 1.27 electrons, and the two across it 1.93 each on average; Cl2's p orbital along the axis of Vzz holds 1.27 electrons, and the two across it 1.93 each on average; Cl6's p orbital along the axis of Vzz holds 1.26 electrons, and the two across it 1.93 each on average. These counts move charge from anions to cations, so they compare only between sites with like neighbours, and to about 0.03 electron. In our tests such counts followed large changes of a gradient, but not always those of about 10%.", "The remaining notes are on the crystal's structure and ground state.", "The magnetic order is undecided, since the lowest states are too close to rank with confidence. The spins lie 7.4 Å or more apart and hardly couple, so they would be paramagnetic at all but the lowest temperatures.", "The gap depends on the order: in r²SCAN+rVV10 and on the same k-points, another state, with a net moment of 1.0 μB per formula unit, has a gap that is 0.09 eV narrower.", "Where a spin is spread over several atoms, as here, the gap in r²SCAN+rVV10 was typically about half of HSE06's in our tests."]}, "run_times": {"this_property": ["r²SCAN+rVV10 single point with electric field gradients (66 atoms, 45 k-points, spin-polarised): 6.5 min on 16 vCPUs (Intel Xeon).", "r²SCAN+rVV10 single point (66 atoms, 45 k-points, spin-polarised): 6.7 min on 16 vCPUs (Intel Xeon).", "Together these used 3.5 vCPU-hours."]}}